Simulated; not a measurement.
{"formula": "CeNi2As2", "space_group": "P4/nmm", "property": "electric field gradients and quadrupole couplings", "method": {"name": "r²SCAN", "program": "our DFT code", "known_error": "In our tests on 74 crystals, none a known magnet or with a U, 83 quadrupole couplings lay typically 10% from the measured ones, but small ones can be far off, and in four salts with nearly degenerate d orbitals Fe's Mössbauer splittings were mostly 1.6 to 3 times too large."}, "notes": ["The gradients are for atoms at rest. Vzz is the tensor's principal value of largest size. A coupling is the size of eQVzz/h, for the isotope's tabulated quadrupole moment Q (Stone, IAEA, INDC(NDS)-0833, 2021). A site's number counts its element's sites in the structure's order.", "Spin–orbit coupling is left out, which can move the gradients at and beside Ce. In our tests it moved some heavy elements' by next to nothing, and Bi's in Bi₂Se₃ by over half.", "The gradients are those of the magnetic state, whose order, uneven filling of the orbitals or slight distortion can give a site a gradient or an asymmetry that the structure's symmetry forbids. Where it makes a site's atoms differ, the largest is given. An NQR line leaves out the hyperfine field of that order, which would split it.", "The remaining notes are on the crystal's structure and ground state.", "r²SCAN leaves the 4f electron of trivalent Ce at the Fermi level, which can make an insulator a metal. A partly filled 4f shell has several states in r²SCAN, and a calculation can end in one that is up to 0.1 eV per atom above the lowest.", "r²SCAN can give a metal moments that are too large, or that the real one lacks, and can choose the wrong order."], "caution": "Some of these results are doubtful; see the notes after them.", "values": {"sites": {"Ce": {"Vzz_1e21_V_per_m2": null}, "Ni1": {"Vzz_1e21_V_per_m2": 0.83, "asymmetry": 0.8, "isotope": "61Ni", "quadrupole_coupling_size_MHz": 3.27, "highest_NQR_line_MHz": 1.8}, "Ni2": {"Vzz_1e21_V_per_m2": 0.72, "asymmetry": 0.23, "isotope": "61Ni", "quadrupole_coupling_size_MHz": 2.83, "highest_NQR_line_MHz": 1.43}, "As1": {"Vzz_1e21_V_per_m2": -11.6, "asymmetry": 0.08, "Vzz_axis": "along c", "isotope": "75As", "quadrupole_coupling_size_MHz": 87.2, "highest_NQR_line_MHz": 43.6}, "As2": {"Vzz_1e21_V_per_m2": 1.75, "asymmetry": 0.33, "Vzz_axis": "along c (towards a neighbouring Ni)", "isotope": "75As", "quadrupole_coupling_size_MHz": 13.2, "highest_NQR_line_MHz": 6.71}}}, "structure": {"origin_choice": 2, "cell": {"a": 4.221, "c": 9.289}, "sites": [["Ce", "2c", 0.25, 0.25, 0.2459], ["Ni", "2a", 0.75, 0.25, 0], ["Ni", "2c", 0.25, 0.25, 0.6151], ["As", "2b", 0.75, 0.25, 0.5], ["As", "2c", 0.25, 0.25, 0.8709]], "relaxed_in": "r²SCAN", "starting_structure": "a calculated one from the Materials Project"}, "ground_state": {"method": "r²SCAN", "program": "our DFT code", "energy_above_hull_meV_per_atom": 0, "magnetic_order": "antiferromagnetic"}, "notes_on_the_results": {"notes": ["In 10²¹ V/m², Vzz comes out as +0.44 (asymmetry 0.11) at Ce. That isn't given as a value, since the f shell may be partly filled, and this calculation can't be relied on for which of its orbitals are filled.", "By Löwdin's projections, As1's p orbital along the axis of Vzz holds 1.33 electrons, and the two across it 1.15 each on average; As2's p orbital along the axis of Vzz holds 1.28 electrons, and the two across it 1.30 each on average. These counts move charge from anions to cations, so they compare only between sites with like neighbours, and to about 0.03 electron. In our tests an imbalance of under 0.2 electron followed the gradient poorly.", "The gradient at Ni1 and Ni2 is less sure than the known error says. In our repeats of gradients over 0.3 × 10²¹ V/m² that passed our other checks, our DFT code's and VASP's sizes differed by over a quarter at 17 of 48 sites of Ni and 12 of 44 of Ir, against 4% of all others.", "At Ni1 and Ni2, a coarser mesh of k-points may change the gradient by up to a quarter, or by 0.04 × 10²¹ V/m² where it is small.", "The remaining notes are on the crystal's structure and ground state.", "One compound that might be among its lowest competing phases, Ce₆Ni₂₀As₁₃ (from the Materials Project, space group P-6, with 39 atoms in its primitive cell), went uncalculated, so the energy above the hull may be too low.", "Learned potentials relaxed some other structures of this formula and put them higher, and DFT didn't calculate them, so one may still be lower.", "In its magnetic order, a distortion strains the crystal by up to 0.6% and shifts atoms by up to 0.03 Å, which is averaged out in the structure that is given."]}, "run_times": {"this_property": ["Our DFT code, r²SCAN single point with electric field gradients, 2 runs (20 atoms, spin-polarised): 5.8 min (300 k-points) and 8.0 min (550 k-points) on 16 vCPUs (AMD EPYC).", "Our DFT code, r²SCAN single point (20 atoms, 300 k-points, spin-polarised): 6.6 min on 16 vCPUs (AMD EPYC).", "Together these used 5.4 vCPU-hours."]}}